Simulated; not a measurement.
{"formula": "MgHgZn2Se4", "space_group": "I-42m", "property": "point defect", "of": {"defect": "Mn on Mg's site"}, "method": {"name": "HSE06 supercell at one k-point, with the atoms held where r²SCAN+rVV10 left them after a search in PBEsol, and corrected for its size", "program": "VASP 6.6.1, with our DFT code for the band gap and the permittivities, and pydefect 0.10.1 for the correction", "known_error": "Twelve levels of V to Ni in five semiconductors, none an oxide or halide, lay 0.2 eV too near the valence band on average and up to 0.75."}, "notes": ["Charges from +3 to −1 were calculated, in a supercell of 48 atoms whose images lie 10.9 Å apart. There, at one mean-value k-point, away from Γ, VASP relaxed 28 defect structures with PBEsol, and then, with r²SCAN+rVV10, the best at each charge that the defect held. A relaxation stops, often at its first step in the second functional, once it is predicted to gain under 4 meV more in the first or 8 meV in the second, and that gain is counted. One that runs out of steps may have up to 50 meV left. The size correction (after Kumagai and Oba) uses a static permittivity of 10.7 to 10.8 by axis.", "Where Mn has a partly filled d or f shell, its levels are less sure, since its structures and spins come from semilocal functionals, and a hybrid too can misplace such a shell.", "Only the nearest neighbours are listed, so longer bonds may be left out.", "The remaining notes are on the crystal's structure and ground state.", "The gap in r²SCAN+rVV10 is typically 20 to 30% too narrow, by our tests.", "With spin–orbit coupling a gap in r²SCAN+rVV10 is usually too narrow, so it needn't be nearer the real one than the gap without."], "structure": {"cell": {"a": 5.789, "c": 11.845}, "sites": [["Mg", "2a", 0, 0, 0], ["Hg", "2b", 0, 0, 0.5], ["Zn", "4d", 0, 0.5, 0.25], ["Se", "8i", 0.2421, 0.2421, 0.1352]], "relaxed_in": "r²SCAN+rVV10", "starting_structure": "a calculated one from the Alexandria database"}, "values": {"host_band_gap_eV": 1.98, "stable_charges": [0], "transition_levels": []}, "ground_state": {"method": "r²SCAN+rVV10", "program": "our DFT code", "energy_above_hull_meV_per_atom": 29, "magnetic_order": "none"}, "notes_on_the_results": {"notes": ["VASP then ran HSE06 on three of the defect's structures and on the perfect cell, with the atoms held. Those are the states that were stable in r²SCAN or might become so, with any other spin that lay lowest in PBEsol but that neither of the two could hold, and the hybrid hasn't tested any other charge. The valence-band top is the perfect cell's highest level, moved by r²SCAN's step from its k-point to the true top, and the gap of 2.0 eV is HSE06's by our DFT code. These values leave out spin–orbit coupling, which narrows the ground state's gap by 0.11 eV.", "The defect is neutral at every Fermi level, with no level found in the gap. No positive state was found to be stable in the gap (though the crossing (+1/0) lies only 0.05 eV inside the valence band). No negative state was found to be stable in the gap.", "Counting from the valence-band top, the study from r²SCAN+rVV10's energies, in the same gap, has (+1/0) at 0.22 eV.", "At a charge of 0, with five unpaired electrons and 98% of the atoms' spin on one Mn, it has 4 Se at 2.54 Å, where Mg had 4 Se at 2.55 Å."]}, "run_times": {"this_property": ["Our DFT code, r²SCAN single point, 2 runs (8 atoms): 5 s (75 k-points) and 17 s (200 k-points) on 4 vCPUs (AMD EPYC).", "Our DFT code, r²SCAN single point with band energies, 2 runs (8 atoms, 75 k-points): 11 s (bands at 3 k-points) and 13 s (bands at 49 k-points) on 4 vCPUs (AMD EPYC).", "Our DFT code, HSE06 single point (8 atoms, 75 k-points): 39 s on 16 vCPUs (AMD EPYC).", "Our DFT code, r²SCAN single point with band energies (8 atoms, 5×5×5 k-mesh, bands at 4 k-points): 11 s on 4 vCPUs (AMD EPYC).", "Our DFT code, r²SCAN DFPT Γ-point phonons, permittivity and Born charges with their ground state (8 atoms, 147 k-points, further k-points of its own for the field's response): 54 s on 16 vCPUs (AMD EPYC).", "pydefect, finite-size charge corrections, 31 runs: 1 to 4 s each on 4 vCPUs (AMD EPYC), summing to 91 s.", "Its runs, timed or not, include those on the perfect crystal, and the semilocal search for the defect's structures."]}}